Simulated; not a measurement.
{"material": "amorphous Sn₇₄Hf₂₆ oxide", "family": "amorphous oxide semiconductors", "design": {"base": "Sn", "second": "Hf", "second_percent": 26, "third": null, "third_percent": 0, "fourth": null, "fourth_percent": 0}, "nominal_atomic_percent": {"Hf": 8.67, "O": 66.67, "Sn": 24.67}, "method": "One cell of this glass, which learned potentials quenched from the melt and DFT then relaxed. One cell's values scatter about the glass's. Springs kept the hot anions from pairing. So fast a quench leaves more disorder than a real glass has, and the composition may really crystallise or unmix. VASP then calculated the cells in r²SCAN+rVV10 at one k-point, without spin. A cell counts as relaxed if no force is over 0.15 eV/Å. A learned potential proposes how the ions follow a strain or a field, and directions in which it slides are pinned. That can leave one cell's modulus a fifth too high. The moduli are Voigt's averages, an upper bound. Neighbours are counted within 1.32 times the cation's usual distance to its three nearest anions, and their means are over the cations. The mean bond length averages each kind of bond's median. The formation energy is from the elements' crystals and molecules, whose runs had their own cutoff and k-meshes, with no correction. The electrons' responses are plain r²SCAN's. ε∞ is from our DFT code, by perturbation theory on a 3×3×3 mesh, with the cells as VASP had relaxed them. The ions' part of κ is VASP's, with Born charges from a finite field at one k-point. The spectrum is VASP's, of independent electrons on a 3×3×3 mesh, with the empty bands raised by HSE06's shift. Tauc's line is fitted where α is 30,000 to 200,000 per cm, and no gap is given where it ends well below the cells' lowest transitions. The index is at 633 nm, from our DFT code's ε∞, with that spectrum's dispersion.", "check_against_measurements": {"summary": "Against measurements on dense films and bulk glasses of oxides and oxynitrides, this method's mean error, and its root-mean-square error in a change, were: density 1% low and 5% (45 cases); Young's modulus 18% low and 21% (29 cases); index 1% high and 3% (34 cases); dielectric constant κ 3% low and 37% (76 cases); Tauc gap 13% low and 23% (31 cases, and 1 with no value). Over amorphous materials of all sorts, they were 1% high and 2% for 50 bond lengths, and 1% high and 13% for 53 coordination numbers. No formation energy or thermal conductivity was compared. Those cases had ε∞ from VASP's finite field at one k-point, so the index and κ with our DFT code's ε∞ haven't been compared with measurements.", "properties": {"density": {"bar": "met", "least_change_taken_as_resolved": "12%"}, "Young's modulus": {"bar": "missed, with an error in a change of 21% (23% among films), against a bar of 11% and 64% for predicting no change", "least_change_taken_as_resolved": "26%"}, "refractive index": {"bar": "missed, with an error in a change of 4.1% among films, against a bar of 3.5% and 19% for predicting no change", "least_change_taken_as_resolved": "7%"}, "dielectric constant κ": {"bar": "missed, with an error in a change of 37% (45% among films), against a bar of 15% and 90% for predicting no change", "least_change_taken_as_resolved": "57%"}, "mean bond length": {"bar": "missed, with an error in a change of 2.7% among films, against a bar of 2% and 22% for predicting no change", "least_change_taken_as_resolved": "4%"}, "mean coordination number": {"bar": "missed, with an error in a change of 13% (15% among films), against a bar of 10% and 69% for predicting no change", "least_change_taken_as_resolved": "17%"}}}, "atoms_in_the_cell": {"Hf": 9, "O": 68, "Sn": 25}, "density_g_per_cm3": 7.359, "mean_coordination": 5.971, "mean_bond_length_angstrom": 2.072, "formation_energy_ev_per_atom": -2.244, "static_dielectric_constant": 16.019, "refractive_index": 2.129, "electronic_dielectric_constant": 4.354, "hse06_gap_between_levels_at_gamma_ev": 2.883, "failures": ["It gave no elastic constants. They came out unstable, which this method's noise can cause."], "structure_from_the_learned_potential": {"cubic_cell_side_angstrom": 10.864, "positions_angstrom": {"Hf": [[4.858, 2.902, 10.003], [7.308, 9.084, 2.952], [4.36, 3.455, 6.95], [2.473, 5.309, 4.93], [2.594, 5.057, 0.969], [2.779, 5.874, 8.706], [0.89, 10.097, 4.7], [7.589, 3.627, 5.314], [2.744, 1.94, 4.321]], "O": [[8.628, 5.065, 0.915], [0.354, 1.196, 8.124], [8.537, 1.896, 6.896], [9.409, 4.779, 3.51], [4.048, 3.795, 4.862], [4.656, 1.085, 0.155], [4.227, 3.709, 0.889], [3.599, 7.83, 2.076], [9.37, 4.144, 6.095], [1.321, 3.571, 4.474], [9.66, 7.438, 10.476], [6.915, 5.485, 4.662], [7.521, 0.36, 3.086], [10.504, 10.633, 10.645], [2.856, 4.789, 6.896], [1.907, 1.296, 10.484], [1.537, 1.945, 2.585], [4.86, 9.093, 10.519], [10.057, 1.788, 1.549], [8.533, 9.631, 1.347], [5.707, 5.696, 1.988], [3.744, 7.376, 7.934], [4.453, 2.028, 3.017], [3.775, 6.202, 10.585], [2.191, 4.307, 10.02], [8.847, 1.882, 9.716], [0.694, 4.481, 1.664], [6.594, 6.979, 9.943], [7.663, 10.357, 9.926], [2.832, 10.778, 4.043], [6.549, 7.164, 7.223], [6.301, 4.214, 6.786], [3.863, 6.738, 5.171], [3.376, 2.551, 8.618], [1.476, 6.816, 0.474], [7.095, 1.799, 0.794], [5.339, 10.017, 2.575], [4.413, 9.508, 5.85], [0.517, 3.609, 7.523], [4.681, 4.716, 8.657], [6.454, 1.721, 5.366], [2.343, 9.994, 1.063], [5.843, 1.801, 8.283], [9.393, 2.22, 4.451], [5.76, 8.041, 3.922], [0.654, 5.967, 5.466], [4.082, 10.565, 8.268], [2.03, 9.371, 9.267], [2.036, 8.39, 4.013], [3.11, 5.078, 2.925], [9.856, 10.78, 5.788], [8.353, 7.241, 3.273], [7.803, 9.385, 4.936], [0.025, 7.018, 2.455], [0.876, 6.336, 8.333], [6.655, 3.965, 9.889], [7.058, 10.473, 7.034], [6.808, 7.923, 1.332], [0.372, 10.026, 2.656], [10.414, 8.547, 4.803], [1.087, 1.215, 5.33], [9.158, 6.833, 6.252], [3.797, 1.627, 6.125], [8.596, 5.184, 8.556], [1.271, 9.578, 6.749], [9.488, 9.266, 8.224], [6.863, 3.54, 3.203], [10.558, 4.148, 10.122]], "Sn": [[4.886, 4.032, 2.877], [10.495, 5.952, 0.636], [10.055, 6.649, 4.265], [7.966, 8.403, 10.571], [8.096, 0.593, 5.015], [8.616, 3.849, 10.118], [9.134, 8.846, 6.336], [1.541, 8.306, 1.977], [1.312, 2.728, 9.181], [0.299, 10.168, 8.753], [3.497, 10.46, 10.295], [5.034, 7.396, 0.627], [6.564, 5.591, 8.472], [7.658, 0.894, 8.435], [7.593, 5.467, 2.633], [3.967, 9.015, 3.793], [8.712, 0.601, 0.566], [10.316, 5.448, 7.308], [5.218, 0.385, 6.711], [5.775, 6.881, 5.497], [10.743, 3.181, 3.029], [10.494, 2.191, 6.342], [5.764, 0.98, 1.984], [0.905, 0.571, 1.262], [3.059, 9.072, 7.403]]}}, "structure_relaxed_by_dft": {"cubic_cell_side_angstrom": 10.851, "positions_angstrom": {"Hf": [[4.856, 2.901, 9.994], [7.295, 9.069, 2.945], [4.374, 3.44, 6.939], [2.464, 5.309, 4.933], [2.599, 5.05, 0.979], [2.787, 5.861, 8.693], [0.867, 10.077, 4.699], [7.59, 3.617, 5.29], [2.747, 1.922, 4.316]], "O": [[8.619, 5.065, 0.921], [0.359, 1.191, 8.111], [8.538, 1.881, 6.88], [9.385, 4.767, 3.516], [4.054, 3.796, 4.858], [4.647, 1.084, 0.162], [4.226, 3.697, 0.904], [3.591, 7.811, 2.074], [9.36, 4.135, 6.094], [1.313, 3.561, 4.49], [9.647, 7.44, 10.457], [6.893, 5.469, 4.653], [7.527, 0.362, 3.061], [10.496, 10.628, 10.632], [2.867, 4.782, 6.882], [1.914, 1.297, 10.476], [1.541, 1.951, 2.582], [4.858, 9.084, 10.508], [10.041, 1.81, 1.543], [8.518, 9.616, 1.339], [5.692, 5.681, 1.987], [3.771, 7.358, 7.918], [4.444, 2.022, 3.021], [3.777, 6.187, 10.572], [2.199, 4.302, 10.01], [8.841, 1.89, 9.706], [0.7, 4.489, 1.676], [6.591, 6.979, 9.913], [7.639, 10.362, 9.916], [2.825, 10.75, 4.034], [6.56, 7.159, 7.208], [6.307, 4.203, 6.775], [3.842, 6.763, 5.164], [3.369, 2.549, 8.598], [1.481, 6.81, 0.458], [7.082, 1.805, 0.783], [5.34, 10.005, 2.588], [4.411, 9.492, 5.842], [0.523, 3.613, 7.521], [4.684, 4.701, 8.649], [6.451, 1.716, 5.347], [2.34, 9.979, 1.065], [5.831, 1.814, 8.273], [9.374, 2.222, 4.433], [5.751, 8.019, 3.91], [0.643, 5.957, 5.463], [4.068, 10.557, 8.257], [2.03, 9.342, 9.26], [2.013, 8.368, 4.005], [3.102, 5.073, 2.94], [9.848, 10.755, 5.767], [8.33, 7.236, 3.279], [7.764, 9.387, 4.931], [0.014, 7.012, 2.442], [0.883, 6.342, 8.321], [6.649, 3.964, 9.887], [7.039, 10.45, 7.05], [6.81, 7.895, 1.331], [0.356, 10.031, 2.657], [10.383, 8.532, 4.803], [1.084, 1.206, 5.329], [9.134, 6.82, 6.248], [3.799, 1.618, 6.11], [8.597, 5.176, 8.551], [1.277, 9.548, 6.737], [9.461, 9.271, 8.214], [6.856, 3.525, 3.189], [10.551, 4.14, 10.126]], "Sn": [[4.88, 4.026, 2.886], [10.487, 5.947, 0.616], [10.034, 6.643, 4.257], [7.948, 8.404, 10.543], [8.1, 0.598, 4.99], [8.607, 3.848, 10.117], [9.091, 8.83, 6.328], [1.534, 8.295, 1.966], [1.317, 2.723, 9.169], [0.301, 10.149, 8.74], [3.492, 10.45, 10.282], [5.03, 7.385, 0.625], [6.567, 5.581, 8.457], [7.647, 0.905, 8.427], [7.576, 5.467, 2.627], [3.954, 8.987, 3.791], [8.703, 0.607, 0.574], [10.306, 5.45, 7.298], [5.213, 0.373, 6.703], [5.762, 6.87, 5.492], [10.727, 3.188, 3.025], [10.493, 2.207, 6.33], [5.756, 0.982, 1.979], [0.907, 0.579, 1.263], [3.064, 9.047, 7.397]]}}, "run_times": ["r²SCAN response to a field in our DFT code, 4 runs (99 to 102 atoms): 31 to 38 s each on one H100."]}